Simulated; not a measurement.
{"formula": "CaPd3Si2", "space_group": "P6/mmm", "property": "orbital make-up of the electronic states", "method": {"name": "r²SCAN, with Löwdin's projections of the states", "program": "our DFT code", "known_error": "In our tests on 61 crystals, our DFT code and VASP agreed within 0.05 eV on a centre and 1 point on a share nine times in ten, but another choice of orbitals often changes a share by 10 to 60% of itself, and typically moves a centre by 0.1 eV, or by 0.3 for an early metal's d and 0.7 for a metal's p."}, "notes": ["Our DFT code projects the states on free atoms' orbitals, made orthogonal by Löwdin's method, and our own script averages over energy, so counts and shares are approximate.", "A shell's centre is the mean energy of the middle 80% of its filled states, over all its element's atoms, and its marks are the means around their 10% and 90% points. Its count includes its share of the bonds, so a formally empty shell has one too.", "Energies are from the Fermi level, and states are counted down to −12 eV, or −17 for Si 3p. A shell may have gaps between its marks, so its centre is a mean and needn't be a level. Weight in a distant band can pull a mark far out, and the centre too.", "Densities of states are of both spins, and are converged to about 5%, except beside narrow peaks and in dips. Those at the Fermi level are averaged over about 0.1 eV, so beside a steep edge they take in its tail.", "The rest of the states lies in shells that aren't named, such as most elements' outer s, or in no orbital, as between the atoms. Most metals' empty p shells aren't projected on, so their neighbours' counts and shares take in part of that weight.", "The empty d shell of Ca is projected on for the shares, and not for the counts.", "The d shell of Ca is wide enough to take in part of the neighbours' states, so its weight at the Fermi level can be too high."], "caution": "The crystal's structure or ground state is in some doubt; see the notes after the results.", "structure": {"cell": {"a": 5.617, "c": 3.739}, "sites": [["Ca", "1a", 0, 0, 0], ["Pd", "3g", 0.5, 0, 0.5], ["Si", "2c", "1/3", "2/3", 0]], "relaxed_in": "r²SCAN", "starting_structure": "a calculated one from the Alexandria database"}, "values": {"filled_shells": {"Pd 4d": {"electrons_per_atom": 9.3, "centre_eV": -3.95, "lower_mark_eV": -6.0, "upper_mark_eV": -2.3}, "Si 3p": {"electrons_per_atom": 3.0, "centre_eV": -3.97, "lower_mark_eV": -6.7, "upper_mark_eV": -0.7}}, "states_at_the_fermi_level_per_eV_per_atom": 0.45, "mean_states_per_eV_per_atom_in_ranges_from_the_fermi_level": {"−1.5 to 0 eV": 0.34, "−0.3 to 0 eV": 0.54, "0 to 0.3 eV": 0.37, "0 to 1.5 eV": 0.39}, "shares_at_the_fermi_level_percent": {"Si 3p": 30, "Pd 4d": 21, "Ca 3d": 16, "the rest": 32}, "states_at_the_fermi_level_per_eV_per_atom_of_its_element": {"Ca 3d": 0.43, "Pd 4d": 0.19, "Si 3p": 0.41}}, "ground_state": {"method": "r²SCAN", "program": "our DFT code", "energy_above_hull_meV_per_atom": 63, "magnetic_order": "none"}, "notes_on_the_results": {"notes": ["Within 1.5 eV of the Fermi level the density of states, per eV and atom and averaged over about 0.1 eV, is highest (0.55) at −0.25 eV. It stays above half of that from −0.58 to +1.48 eV. Within 1.5 eV of the Fermi level it is lowest (0.19) at −0.85 eV.", "The remaining notes are on the crystal's structure and ground state.", "The crystal lies 63 meV per atom above another structure of this formula, one built by analogy with a form of NaPd₃Si₂, in space group Imm2."]}, "run_times": {"this_property": ["Our DFT code, r²SCAN single point with density of states, 2 runs (6 atoms, 490 k-points, 3,528-point k-mesh for the density of states): 39 to 40 s each on 4 vCPUs (Intel Xeon).", "Of these, the runs added for the analysis of the shells (methods run: r²SCAN) used 2.7 vCPU-minutes.", "Of these, the runs added for the analysis of the Fermi level (methods run: r²SCAN) used 2.6 vCPU-minutes.", "A calculation may also rest on runs that weren't added for it."]}}